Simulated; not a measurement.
{"formula": "Li3PO4", "space_group": "Pmn2_1", "property": "electric field gradients and quadrupole couplings", "method": {"name": "r²SCAN", "program": "dft", "known_error": "In our tests on 74 crystals, 83 quadrupole couplings of various elements lay typically 10% from the measured ones, and within 25% four times in five, though small ones can be far off."}, "notes": ["The gradients are for atoms at rest. Vzz is the tensor's principal value of largest size. A coupling is the size of eQVzz/h, for the isotope's tabulated quadrupole moment Q (Stone, IAEA, INDC(NDS)-0833, 2021). A site's number counts its element's sites in the structure's order.", "The remaining notes are on the crystal's structure and ground state.", "The gap in r²SCAN is typically 20 to 30% too narrow, by our tests."], "values": {"sites": {"Li1": {"Vzz_1e21_V_per_m2": 0.088, "asymmetry": 0.76, "Vzz_axis": "at 53° to its shortest bond (to O)", "isotope": "7Li", "quadrupole_coupling_size_MHz": 0.085, "highest_NQR_line_MHz": 0.046}, "Li2": {"Vzz_1e21_V_per_m2": -0.051, "asymmetry": 0.3, "Vzz_axis": "at 61° to its shortest bond (to O)", "isotope": "7Li", "quadrupole_coupling_size_MHz": 0.049, "highest_NQR_line_MHz": 0.025}, "P": {"Vzz_1e21_V_per_m2": 0.105, "asymmetry": 0.56}, "O1": {"Vzz_1e21_V_per_m2": 8.72, "asymmetry": 0.13, "isotope": "17O", "quadrupole_coupling_size_MHz": 5.4, "highest_NQR_line_MHz": 1.61}, "O2": {"Vzz_1e21_V_per_m2": 8.65, "asymmetry": 0.1, "isotope": "17O", "quadrupole_coupling_size_MHz": 5.36, "highest_NQR_line_MHz": 1.6}, "O3": {"Vzz_1e21_V_per_m2": 8.66, "asymmetry": 0.02, "isotope": "17O", "quadrupole_coupling_size_MHz": 5.36, "highest_NQR_line_MHz": 1.61}}}, "structure": {"cell": {"a": 6.086, "b": 5.213, "c": 4.83}, "sites": [["Li", "2a", 0, 0.1581, 0], ["Li", "4b", 0.2473, 0.3272, 0.5009], ["P", "2a", 0, 0.8254, 0.509], ["O", "2a", 0, 0.1065, 0.4072], ["O", "2a", 0, 0.8198, 0.8285], ["O", "4b", 0.2082, 0.6865, 0.4026]], "relaxed_in": "r²SCAN", "starting_structure": "a measured one from the Crystallography Open Database"}, "ground_state": {"method": "r²SCAN", "program": "dft", "energy_above_hull_meV_per_atom": 0, "magnetic_order": "none"}, "run_times": {"this_property": ["r²SCAN single point with electric field gradients (16 atoms, 240 k-points): 14 s on 4 vCPUs (AMD EPYC)."]}}